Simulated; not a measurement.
{"formula": "AgPd(SO4)2", "space_group": "C2/m", "property": "infrared spectrum", "method": {"name": "r²SCAN, from the harmonic vibrations at Γ and the Born charges, with those charges from Berry phases, and with the electronic permittivity in PBEsol+U (U = 3.5 eV on Pd)", "program": "dft", "known_error": "In our tests of r²SCAN on 200 measured infrared and Raman lines of 41 crystals, half of the frequencies were within 1.6% and nine in ten within 7%, soft ones worst, but no intensity was compared with a measurement; none of those tests was on a magnet."}, "notes": ["By symmetry, the optical modes are 9Ag + 6Bg, seen in Raman spectra alone; and 7Au + 11Bu, seen in infrared spectra alone.", "Only a few kinds of bond are examined in naming a mode's motion, so it may also stretch others.", "The lines are at their harmonic, transverse frequencies. Stability away from Γ wasn't calculated. Intensities are areas, averaged over directions and for a mole of the formula as it's written. A relative one has the largest as 100, and is null where symmetry forbids the line. Brackets give the direction of the field that is absorbed. Only the main shares of the kinetic energy are given.", "The remaining notes are on the crystal's structure and ground state.", "r²SCAN can choose the wrong magnetic order, or give one to a crystal that really has none."], "caution": "Some of these results are doubtful; see the notes after them.", "structure": {"cell": {"a": 8.281, "b": 5.158, "c": 7.241, "beta": 88.09}, "sites": [["Ag", "2a", 0, 0, 0], ["Pd", "2c", 0, 0, 0.5], ["S", "4i", 0.3614, 0, 0.7185], ["O", "4i", 0.2643, 0, 0.5548], ["O", "4i", 0.2767, 0, 0.8966], ["O", "8j", 0.0286, 0.2629, 0.2872]], "relaxed_in": "r²SCAN", "starting_structure": "a calculated one, made by putting other elements into a structure from the Materials Project or the Crystallography Open Database and relaxing it with the learned potential PET-OMat"}, "values": {"infrared_active_lines": 18, "strongest_line_cm-1": 861, "its_intensity_km_per_mol": 4530, "total_intensity_km_per_mol": 10253, "highest_polar_longitudinal_frequency_cm-1": 1238, "lines": [{"frequency_cm-1": 54, "symmetry": "Au (∥ b)", "relative_intensity": 0, "raman_active": false, "kinetic_energy": "Ag 72%"}, {"frequency_cm-1": 78, "symmetry": "Bg", "relative_intensity": null, "raman_active": true, "kinetic_energy": "O 99%", "motion": "turns SO₄ groups"}, {"frequency_cm-1": 83, "symmetry": "Bu (⊥ b)", "relative_intensity": 0, "raman_active": false, "kinetic_energy": "Ag 63%, Pd 22%"}, {"frequency_cm-1": 105, "symmetry": "Ag", "relative_intensity": null, "raman_active": true, "kinetic_energy": "O 75%, S 25%", "motion": "shifts SO₄ groups"}, {"frequency_cm-1": 115, "symmetry": "Au (∥ b)", "relative_intensity": 0, "raman_active": false, "kinetic_energy": "O 92%", "motion": "turns SO₄ groups"}, {"frequency_cm-1": 122, "symmetry": "Bu (⊥ b)", "relative_intensity": 1, "raman_active": false, "kinetic_energy": "Ag 59%, O 30%"}, {"frequency_cm-1": 150, "symmetry": "Ag", "relative_intensity": null, "raman_active": true, "kinetic_energy": "O 69%, S 31%", "motion": "shifts SO₄ groups"}, {"frequency_cm-1": 176, "symmetry": "Bg", "relative_intensity": null, "raman_active": true, "kinetic_energy": "O 77%, S 23%", "motion": "shifts SO₄ groups"}, {"frequency_cm-1": 176, "symmetry": "Bu (⊥ b)", "relative_intensity": 0, "raman_active": false, "kinetic_energy": "O 43%, Pd 29%, Ag 24%"}, {"frequency_cm-1": 186, "symmetry": "Au (∥ b)", "relative_intensity": 0, "raman_active": false, "kinetic_energy": "O 88%", "motion": "turns SO₄ groups"}, {"frequency_cm-1": 240, "symmetry": "Bu (⊥ b)", "relative_intensity": 3, "raman_active": false, "kinetic_energy": "Pd 57%, O 33%"}, {"frequency_cm-1": 260, "symmetry": "Bg", "relative_intensity": null, "raman_active": true, "kinetic_energy": "O 98%", "motion": "turns SO₄ groups"}, {"frequency_cm-1": 265, "symmetry": "Ag", "relative_intensity": null, "raman_active": true, "kinetic_energy": "O 87%", "motion": "turns SO₄ groups"}, {"frequency_cm-1": 268, "symmetry": "Au (∥ b)", "relative_intensity": 12, "raman_active": false, "kinetic_energy": "O 57%, Pd 42%"}, {"frequency_cm-1": 351, "symmetry": "Bu (⊥ b)", "relative_intensity": 0, "raman_active": false, "kinetic_energy": "O 56%, Pd 32%", "motion": "stretches Pd–O"}, {"frequency_cm-1": 393, "symmetry": "Ag", "relative_intensity": null, "raman_active": true, "kinetic_energy": "O 99%", "motion": "bends SO₄ groups"}, {"frequency_cm-1": 413, "symmetry": "Bu (⊥ b)", "relative_intensity": 2, "raman_active": false, "kinetic_energy": "O 93%", "motion": "bends SO₄ groups"}, {"frequency_cm-1": 479, "symmetry": "Bg", "relative_intensity": null, "raman_active": true, "kinetic_energy": "O 100%", "motion": "bends SO₄ groups"}, {"frequency_cm-1": 510, "symmetry": "Au (∥ b)", "relative_intensity": 4, "raman_active": false, "kinetic_energy": "O 96%", "motion": "bends SO₄ groups"}, {"frequency_cm-1": 555, "symmetry": "Bg", "relative_intensity": null, "raman_active": true, "kinetic_energy": "O 68%, S 32%", "motion": "bends SO₄ groups"}, {"frequency_cm-1": 559, "symmetry": "Bu (⊥ b)", "relative_intensity": 1, "raman_active": false, "kinetic_energy": "O 74%, S 26%", "motion": "bends SO₄ groups"}, {"frequency_cm-1": 567, "symmetry": "Ag", "relative_intensity": null, "raman_active": true, "kinetic_energy": "O 74%, S 26%", "motion": "bends SO₄ groups"}, {"frequency_cm-1": 571, "symmetry": "Au (∥ b)", "relative_intensity": 6, "raman_active": false, "kinetic_energy": "O 61%, S 34%", "motion": "bends SO₄ groups"}, {"frequency_cm-1": 644, "symmetry": "Ag", "relative_intensity": null, "raman_active": true, "kinetic_energy": "O 82%, S 18%", "motion": "bends SO₄ groups"}, {"frequency_cm-1": 663, "symmetry": "Bu (⊥ b)", "relative_intensity": 4, "raman_active": false, "kinetic_energy": "O 79%, S 18%", "motion": "bends SO₄ groups"}, {"frequency_cm-1": 846, "symmetry": "Bg", "relative_intensity": null, "raman_active": true, "kinetic_energy": "O 59%, S 41%", "motion": "stretches S–O antisymmetrically"}, {"frequency_cm-1": 861, "symmetry": "Au (∥ b)", "relative_intensity": 100, "raman_active": false, "kinetic_energy": "O 61%, S 39%", "motion": "stretches S–O antisymmetrically"}, {"frequency_cm-1": 901, "symmetry": "Bu (⊥ b)", "relative_intensity": 26, "raman_active": false, "kinetic_energy": "O 85%", "motion": "stretches S–O"}, {"frequency_cm-1": 913, "symmetry": "Ag", "relative_intensity": null, "raman_active": true, "kinetic_energy": "O 87%", "motion": "stretches S–O"}, {"frequency_cm-1": 1084, "symmetry": "Bu (⊥ b)", "relative_intensity": 40, "raman_active": false, "kinetic_energy": "O 73%, S 27%", "motion": "stretches S–O"}, {"frequency_cm-1": 1105, "symmetry": "Ag", "relative_intensity": null, "raman_active": true, "kinetic_energy": "O 72%, S 28%", "motion": "stretches S–O"}, {"frequency_cm-1": 1208, "symmetry": "Bu (⊥ b)", "relative_intensity": 23, "raman_active": false, "kinetic_energy": "O 57%, S 43%", "motion": "stretches S–O antisymmetrically"}, {"frequency_cm-1": 1260, "symmetry": "Ag", "relative_intensity": null, "raman_active": true, "kinetic_energy": "O 55%, S 45%", "motion": "stretches S–O antisymmetrically"}]}, "ground_state": {"method": "r²SCAN", "program": "dft", "energy_above_hull_meV_per_atom": 0, "magnetic_order": "antiferromagnetic"}, "notes_on_the_results": {"notes": ["HSE06 gave no electronic permittivity. The response to a field didn't converge with the k-points of our usual mesh, and no finer one was run. So PBEsol stood in for HSE06, with a U of 3.5 eV on Pd. In our tests PBEsol+U's value was 8 to 34% above HSE06's in seven magnets, and 81% in one with a narrow gap, so it doesn't compare well with another crystal's in HSE06.", "The Born charges, as means over directions and each element's atoms, are 1.27 for Ag, 2.78 for Pd, 4.16 for S and −1.55 for O. A line's dipole needn't follow from the mean Born charges, since their principal values run from 0.70 to 1.77 for Ag, from 1.81 to 3.56 for Pd, from 1.94 to 6.28 for S and from −3.83 to −0.31 for O.", "The remaining notes are on the crystal's structure and ground state.", "Without a U, the gap in r²SCAN of a compound with moments on an open d shell can be several times too narrow."]}, "run_times": {"this_property": ["r²SCAN finite-difference Γ-point phonons with their ground state (24 atoms, 135 k-points, spin-polarised): 18 min on 16 vCPUs (AMD EPYC).", "r²SCAN single point with Berry-phase polarisation, 23 runs (24 atoms, 245 k-points, spin-polarised): 31 to 97 s each on 16 vCPUs (AMD EPYC), summing to 25 min.", "HSE06 single point (24 atoms, 24 k-points, spin-polarised): 49 s on 16 vCPUs (AMD EPYC).", "HSE06 DFPT permittivity and Born charges with their ground state (24 atoms, 24 k-points, spin-polarised): 45 min on 32 vCPUs (AMD EPYC).", "PBEsol+U single point, 4 runs (24 atoms, spin-polarised): from 12 s (24 k-points, light settings) to 22 s (36 k-points) on 4 vCPUs (AMD EPYC), summing to 65 s.", "PBEsol+U single point (24 atoms, 135 k-points, spin-polarised): 16 s on 16 vCPUs (AMD EPYC).", "PBEsol+U search for the lowest filling of the orbitals, 2 runs (24 atoms, 9 k-points, spin-polarised, light settings): 6 to 7 s each on 4 vCPUs (AMD EPYC).", "PBEsol+U single point with band energies, 2 runs (24 atoms, 135 k-points, spin-polarised): 21 s (bands at 15 k-points) and 34 s (bands at 114 k-points) on 16 vCPUs (AMD EPYC).", "PBEsol+U DFPT permittivity and Born charges with their ground state (24 atoms, 135 k-points, further k-points of its own for the field's response, spin-polarised): 4.7 min on 16 vCPUs (AMD EPYC).", "Together these used 37 vCPU-hours."]}}